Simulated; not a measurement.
{"formula": "KI", "space_group": "Fm-3m", "property": "the elastic constants, and the bulk, shear and Young's moduli", "method": {"name": "small strains, starting from the crystal as relaxed in r²SCAN+rVV10", "program": "our DFT code", "run_in": "r²SCAN+rVV10", "as_run": ["Our DFT code strained the relaxed crystal, in r²SCAN+rVV10."], "in_general": "The cell is strained slightly along each independent direction, its atoms are relaxed, and the elastic constants are read from the stresses, in the ground state's own method and magnetic order. The moduli are Hill's means for a dense polycrystal at 0 K. They say how a perfect crystal gives at first, and nothing of when it yields or breaks. Our DFT code, VASP or ABINIT gives the forces and stresses, and our own scripts fit the constants to them. Outside our DFT code they also relax the atoms, and they correct VASP's stress for its cutoff."}, "notes": ["Our DFT code strained the relaxed crystal, in r²SCAN+rVV10."], "caution": "Some of these results are doubtful; see the notes after them.", "values": {"bulk_modulus_in_GPa": 14, "shear_modulus_in_GPa": 7, "Young's_modulus_in_GPa": 18}, "structure": {"cell": {"a": 7.006}, "sites": [["K", "4a", 0, 0, 0], ["I", "4b", 0.5, 0.5, 0.5]], "relaxed_in": "r²SCAN+rVV10", "starting_structure": "a measured one from the Crystallography Open Database"}, "notes_on_the_results": {"notes": ["Elastic constants in GPa (atoms relaxed under strains of about 1%): C₁₁ = 36.0, C₁₂ = 3.0, C₄₄ = 3.8.", "A polycrystal, by Hill's mean: bulk modulus 14.0 GPa, shear modulus 7.2 GPa, Young's modulus 18.4 GPa, Poisson's ratio 0.28. The crystal is so anisotropic that the mean is only a rough guide, since Reuss's and Voigt's bounds put the shear modulus between 5.5 and 8.9 GPa."]}, "run_times": {"this_calculation": ["Our DFT code, r²SCAN+rVV10 relaxation in a fixed cell for the elastic constants, 2 runs (2 atoms, 6×6×6 k-mesh, 1 step): 6 to 8 s each on 4 vCPUs (Intel Xeon)."]}}